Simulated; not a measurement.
{"formula": "Cs3Ge2Br5Cl2", "space_group": "I4/mmm", "property": "relaxed structure and formation energy", "method": {"name": "r²SCAN+rVV10", "program": "dft"}, "notes": ["A learned potential took the relaxation's first steps, and DFT finished it. No distortion of lower symmetry was looked for, except any that an order of spins or orbitals brings, so the crystal may be unstable against one.", "The hull is built from a list of measured and predicted phases of these elements, in the same method. Most of those were relaxed by a learned potential and then loosely by DFT, which in a few left the potential's cell as it was.", "A label such as Cs1 counts that element's sites, in the structure's order.", "The formation energy is relative to bcc Cs, diamond Ge, solid Br₂ and Cl₂ molecules.", "Our list of phases has no other structure of this formula, so none was compared."], "caution": "Some of these results are doubtful; see the notes after them.", "structure": {"cell": {"a": 5.469, "c": 28.035}, "sites": [["Cs", "2a", 0, 0, 0], ["Cs", "4e", 0, 0, 0.1849], ["Ge", "4e", 0, 0, 0.3987], ["Br", "2b", 0, 0, 0.5], ["Br", "8g", 0, 0.5, 0.0983], ["Cl", "4e", 0, 0, 0.3067]], "relaxed_in": "r²SCAN+rVV10", "before_relaxation": {"source": "a calculated one from the Alexandria database", "space_group": "I4/mmm", "cell": {"a": 5.615, "c": 28.507}, "sites": [["Cs", "2a", 0, 0, 0], ["Cs", "4e", 0, 0, 0.1845], ["Ge", "4e", 0, 0, 0.398], ["Br", "2b", 0, 0, 0.5], ["Br", "8g", 0, 0.5, 0.0993], ["Cl", "4e", 0, 0, 0.3073]]}}, "values": {"formation_energy_eV_per_atom": -1.451, "energy_above_hull_meV_per_atom": 24, "cohesive_energy_eV_per_atom": 3.16, "band_gap_eV": 1.04, "gap_is_direct": true, "least_direct_gap_eV": 1.04, "density_g_per_cm3": 4.02, "volume_Å3_per_atom": 34.93, "magnetic_order": "none", "dimensions_of_bonding": 3, "is_polar": false, "nearest_neighbours_Å": {"Ge–Cl": 2.58, "Ge–Br": 2.74, "Cs–Cl": 3.42, "Cs–Br": 3.66}, "neighbours": {"Cs1": "12 Br (4 at 3.87 and 8 at 3.88 Å) [CsBr₁₂ cuboctahedron]", "Cs2": "5 Cl (1 at 3.42 and 4 at 3.87 Å) and 4 Br at 3.66 Å", "Ge": "1 Cl at 2.58 Å and 5 Br (4 at 2.74 and 1 at 2.84 Å) [GeClBr₅ octahedron]", "Br1": "2 Ge at 2.84 Å (180° apart) and 4 Cs at 3.87 Å", "Br2": "2 Ge at 2.74 Å (176° apart) and 4 Cs (2 at 3.66 and 2 at 3.88 Å)", "Cl": "1 Ge at 2.58 Å and 5 Cs (1 at 3.42 and 4 at 3.87 Å)"}, "lowest_mixture_of_other_formulas": [{"formula": "CsGeBr3", "space_group": "R3m", "share_of_atoms": 0.556, "formation_energy_eV_per_atom": -1.239, "structure_is_from": "the Materials Project"}, {"formula": "CsGeCl3", "space_group": "R3m", "share_of_atoms": 0.278, "formation_energy_eV_per_atom": -1.599, "structure_is_from": "the Materials Project"}, {"formula": "CsBr", "space_group": "Pm-3m", "share_of_atoms": 0.167, "formation_energy_eV_per_atom": -2.06, "structure_is_from": "the Materials Project"}], "energy_above_that_mixture_meV_per_atom": 24}, "notes_on_the_results": {"notes": ["Through its 5 Br and 1 Cl, Ge shares corners with 5 Ge (Ge–Br–Ge 176 to 180°). That count leaves out Cs.", "No moments survive from a start with parallel spins.", "The band gap is direct, at the zone-boundary point k = (0.5, 0.5, 0). Here k is in the reciprocal axes of the conventional cell.", "At its size, the gap in r²SCAN+rVV10 is typically 20 to 40% too narrow, by our tests, and can be under half the real one."], "on_the_method": {"known_error": "On compounds with a large volume per atom in our tests, it missed measured formation enthalpies by 0.06 eV per atom and volumes by 1.7% on average. Its competing phases and elements may have used any of our builds. Put on one zero, their energies agreed within 0.13 meV per atom in nine of ten, but about one magnetic run in fifty ended in another state."}}, "run_times": {"relaxation_and_ground_state": ["The learned potential PET-MAD, first guess at the structure, which DFT may not use (12 atoms): 12 s on 4 vCPUs (AMD EPYC).", "r²SCAN+rVV10 single point, 2 runs (12 atoms): 14 s (100 k-points) and 16 s (25 k-points, spin-polarised) on 4 vCPUs (Intel Xeon).", "r²SCAN+rVV10 relaxation (12 atoms, 25 k-points, 8 steps): 23 s on 4 vCPUs (Intel Xeon).", "r²SCAN+rVV10 single point with band energies (12 atoms, 25 k-points, bands at 29 k-points): 6 s on 16 vCPUs (Intel Xeon).", "r²SCAN+rVV10 single point with band energies, 5 runs (12 atoms, 25 k-points): from 9 s to 13 s (both of those: bands at 7 k-points) on 4 vCPUs (Intel Xeon), summing to 51 s.", "Together these used 9.3 vCPU-minutes."]}}